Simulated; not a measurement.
{"material": "amorphous Hf₆₀Y₃₄Si₆ oxide", "nominal_atomic_percent": {"Hf": 21.2, "O": 64.66, "Si": 2.12, "Y": 12.01}, "how_its_cells_were_made": "The learned potential PET-MAD-S 1.6 cooled 6 melts of about 99 atoms (starting temperature 4200 to 4500 K) at 92 to 99 K/ps, with its pressure corrected to DFT's, to 45% of their starting temperature, and then to 300 K in a few ps. VASP, in r²SCAN+rVV10 without spin, then relaxed each glass's atoms and volume at 0 K. Springs kept the hot anions from pairing. So fast a quench leaves more disorder than a real glass has, and the composition may really crystallise or unmix.", "cell": "Number 2 of 6. One cell's values scatter about the glass's.", "atoms_in_the_cell": {"Hf": 21, "O": 64, "Si": 2, "Y": 12}, "structure": {"method": "A learned potential's quench, last relaxed in r²SCAN+rVV10 by our DFT code.", "cubic_cell_side_angstrom": 10.736, "positions_angstrom": {"Hf": [[7.23, 7.5, 3.34], [5.74, 4.11, 2.02], [5.18, 1.71, 7.68], [2.72, 5.38, 6.38], [5.57, 9.98, 1.85], [5.73, 4.52, 5.67], [10.15, 6.99, 6.87], [0.2, 1.72, 0.18], [0.47, 7.56, 3.65], [6.34, 7.35, 6.76], [2.92, 10.52, 9.23], [2.15, 7.41, 9.04], [3.35, 1.94, 1.42], [7.04, 2.16, 10.51], [6.43, 9.55, 9.25], [8.89, 10.23, 1.0], [3.9, 6.9, 3.78], [7.19, 1.74, 4.37], [10.31, 4.45, 9.59], [5.43, 10.06, 5.41], [1.63, 9.62, 1.57]], "O": [[8.85, 0.73, 3.97], [10.43, 8.64, 1.33], [4.5, 2.74, 2.92], [7.46, 3.17, 1.53], [3.41, 6.26, 10.07], [1.49, 3.85, 5.41], [10.4, 10.58, 9.96], [4.83, 0.12, 9.03], [6.72, 2.71, 6.25], [2.6, 3.54, 0.43], [5.21, 9.04, 0.04], [10.01, 3.38, 3.86], [0.05, 0.36, 1.76], [3.0, 8.91, 7.96], [7.09, 0.87, 8.76], [5.27, 8.05, 2.55], [4.14, 5.64, 2.1], [2.1, 6.8, 4.76], [8.87, 5.53, 0.06], [2.26, 7.68, 2.27], [2.08, 4.38, 8.1], [3.87, 4.93, 4.63], [5.79, 4.94, 0.02], [5.1, 2.49, 0.5], [5.82, 9.27, 7.28], [9.54, 10.64, 7.35], [0.1, 8.55, 5.68], [8.46, 3.35, 9.28], [6.84, 8.67, 4.98], [4.18, 3.41, 6.59], [0.78, 6.16, 10.17], [8.94, 1.45, 0.41], [1.94, 2.2, 2.82], [9.14, 7.73, 3.86], [1.15, 9.61, 3.61], [1.29, 0.04, 7.95], [2.06, 0.76, 0.16], [1.44, 6.71, 7.28], [3.97, 8.79, 4.88], [5.89, 0.4, 3.63], [0.01, 8.45, 8.52], [8.36, 7.88, 6.85], [10.23, 5.6, 5.41], [0.17, 5.91, 2.52], [6.44, 7.36, 8.95], [7.21, 0.41, 5.93], [3.62, 10.59, 1.92], [6.79, 0.29, 0.63], [10.65, 3.68, 0.74], [4.45, 6.18, 6.97], [8.23, 9.11, 10.18], [0.14, 2.51, 9.06], [10.07, 3.07, 6.46], [7.02, 5.41, 6.92], [3.27, 1.87, 8.58], [6.63, 3.75, 3.97], [7.56, 9.2, 2.22], [5.89, 6.46, 4.72], [9.49, 5.85, 8.38], [7.11, 5.84, 2.25], [2.16, 8.93, 10.42], [4.25, 0.81, 6.04], [5.87, 3.22, 8.82], [1.62, 1.04, 5.45]], "Si": [[10.6, 10.1, 8.45], [10.58, 4.03, 5.24]], "Y": [[3.24, 2.52, 4.64], [3.87, 4.02, 9.48], [9.1, 4.62, 2.12], [8.8, 9.58, 5.42], [1.91, 5.49, 1.26], [7.24, 5.2, 9.09], [0.25, 1.23, 3.76], [5.13, 6.93, 0.48], [9.7, 7.48, 10.36], [2.08, 9.59, 5.84], [1.48, 2.36, 7.35], [8.51, 1.91, 7.51]]}}, "density": {"method": "The volume that VASP's r²SCAN+rVV10 gave after the learned potential's quench.", "known_error": "It was 4% from the measured density (root mean square) in 45 oxide glasses and dense films.", "g_per_cm3": 7.91}, "thermal_conductivity": {"method": "Calculated by the harmonic theory of Allen and Feldman, in r²SCAN+rVV10 without spin, by our plane-wave PAW DFT code. That relaxed the cell's atoms again at its volume, to 0.003 eV/Å, and found its force constants by perturbation theory, at 500 eV and Γ. They were interpolated to 4×4×4 wavevectors, with the long-ranged forces of the Born charges. A mode's diffusivity sums its couplings to the others by the heat flux, and we gave that sum's delta function a Gaussian's standard deviation of 1.1 meV, which is four spacings of the lower half of the modes. The modes have Bose–Einstein statistics, and the structure is frozen at every temperature. Anharmonicity, the long free paths of sound waves, any electrons' heat and a film's interfaces are left out.", "known_error": "It usually reads low, and it failed its check on films. For about 55 bulk oxide glasses at room temperature, it gave a median 0.8 of the measured value, and 0.65 to 1.1 for eight in ten. About a quarter of those were measured as diffusivities, which we multiplied by our own heat capacities. For 19 oxide and nitride films the median was 0.8 too, but that range was 0.5 to 1.6, and it predicted the changes between one laboratory's films no better than assuming none. In–Zn and In–Ga–Zn oxides read 0.45 to 0.75, and no oxide of Hf or Zr could be checked. Other temperatures are nearly unchecked, and the cold values can be much lower still, as Si₃N₄'s was at 100 K.", "cautions": ["Some of these results are doubtful; see the notes after them."], "at_300_k_w_per_m_k": 0.858, "along_x_y_and_z_at_300_k_w_per_m_k": [0.87, 0.909, 0.795], "by_temperature_w_per_m_k": {"100 K": 0.433, "150 K": 0.598, "200 K": 0.717, "250 K": 0.8, "300 K": 0.858, "400 K": 0.928, "500 K": 0.967, "600 K": 0.99}, "notes_on_the_results": {"cautions": ["In this cell, the Bragg reflections are near or over our limit for a glass, so there may be some crystalline order."]}}, "dielectric_response": {"method": "Perturbation theory in r²SCAN+rVV10 by our DFT code, on a shifted 2×2×2 mesh, with the ions' part from the harmonic modes at Γ. One soft mode can dominate that part in a cell.", "known_error": "These weren't themselves checked against measurements. In 356 oxide cells both constants were a median 2% above those of a method in VASP, whose static constant erred by about 25% against measured oxides. That one was 1.6 to 1.8 times too high for five of nine films with much La or Zr, and only 0.4 to 0.6 of the four highest measured constants, those of Nb₂O₅, SrTa₂O₆, LaLuO₃ and a bismuth borate.", "electronic_dielectric_constant": 4.22, "static_dielectric_constant": 20.2, "mean_born_charges_e": {"Hf": 4.95, "O": -2.46, "Si": 3.5, "Y": 3.87}}, "run_times": ["r²SCAN+rVV10 relaxation, perturbation theory with a field and Allen–Feldman sums in our DFT code (99 atoms): 704 s on 16 vCPUs (AMD EPYC)."]}